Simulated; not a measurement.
{"material": "amorphous Ba₀.₇B₀.₃O₁.₁₅ on 4H-SiC", "family": "amorphous insulators on GaN and silicon carbide", "design": {"channel": "4H-SiC", "host": "Ba", "guest": "B", "share": 0.3, "nitrogen": 0}, "what": "one cell of amorphous Ba₀.₇B₀.₃O₁.₁₅", "formula": "Ba33B14O54", "method": "Quenched from the melt with the learned potential PET-MAD, which also gave the vibrations, and relaxed with its cell in r²SCAN (our DFT code). The gap with vibrations is from one snapshot, so its difference from the gap at rest is noisy. A gap is at Γ. It passes over one filled level for every 20 anions, and up to as many empty ones that are spread over fewer than ten atoms. The optical permittivity is from r²SCAN in VASP.", "check_against_measurements": {"summary": "Barriers for holes were compared with 18 photoemission values from three groups, mostly of simple oxides on GaN. A change of insulator within one group's values was 0.63 eV off, against 1.03 eV for predicting no change, but among the metal oxides alone it was hardly better than predicting no change. Barriers for electrons failed the same check (1.6 eV off, no better than no change), and oxynitrides, the interface's own dipole and the other properties are unchecked.", "properties": {"barrier for holes": {"bar": "missed, with an error in a change of 0.63 eV, where 0.5 was allowed and predicting no change gives 1.03", "least_change_taken_as_resolved": "0.65 eV"}}, "failed": {"barrier for electrons": "an error in a change of 1.63 eV, against a bar of 0.50 and 1.60 for predicting no change"}}, "known_limit": "Against 12 measured cases on GaN and SiC, ten of this method's conduction edges were within about 0.8 eV, as often high as low. MgO's was about 3 eV too low, and that of an oxide of Al and Ti 1.5 eV too high. So a change in the barrier for electrons between insulators was no better than predicting none.", "caveats": ["By our own rule, a cell is partly crystallised if its cations' strongest Bragg peak is over half a perfect crystal's. Glassy ones have 0.15 to 0.4 of it, and some lie between.", "The hybrid's gaps of these glasses can miss those of real films by about 2 eV either way. Silica's is 9.9 eV against a measured 8.9 (Afanas'ev and Stesmans, 2000), and MgO's barriers on GaN are 2.3 eV for holes and 0.1 for electrons, against a measured 1.2 and 2.8 (Supardan and colleagues, 2019)."], "quench_ps": 13.8, "partly_crystallised": false, "density_g_cm3": 4.766, "optical_permittivity_zz": 3.159, "gap_ev": {"r2scan": 2.63, "hse06": 3.483, "dielectric_dependent_pbe0": 4.754, "dielectric_dependent_pbe0_with_vibrations": 4.74}, "cations": {"B": {"anions_around": 3.0, "median_bond_angstrom": 1.385}, "Ba": {"anions_around": 6.061, "median_bond_angstrom": 2.727}}, "largest_force_left_ev_angstrom": 0.068, "structure_from_learned_potential": {"lattice_angstrom": [[12.657, 0.0, 0.0], [0.0, 12.657, 0.0], [0.0, 0.0, 12.657]], "sites_fractional": [["O", 0.0406, 0.146, 0.154], ["O", 0.55, 0.0133, 0.1034], ["Ba", 0.2705, 0.4409, 0.7491], ["O", 0.3226, 0.4832, 0.945], ["Ba", 0.9941, 0.5101, 0.6387], ["Ba", 0.7201, 0.6032, 0.5632], ["O", 0.0255, 0.441, 0.1181], ["Ba", 0.1908, 0.9757, 0.2039], ["O", 0.6599, 0.7478, 0.4153], ["O", 0.1898, 0.5141, 0.5658], ["B", 0.3182, 0.8605, 0.0132], ["O", 0.3554, 0.8792, 0.3274], ["Ba", 0.278, 0.504, 0.3858], ["Ba", 0.9632, 0.0568, 0.6513], ["O", 0.4416, 0.038, 0.9488], ["B", 0.9281, 0.7711, 0.6381], ["B", 0.3581, 0.4047, 0.0073], ["Ba", 0.8144, 0.0626, 0.915], ["O", 0.1839, 0.8361, 0.3919], ["Ba", 0.685, 0.9513, 0.5574], ["Ba", 0.5059, 0.7318, 0.284], ["Ba", 0.4712, 0.0499, 0.2923], ["Ba", 0.8264, 0.8687, 0.1561], ["B", 0.7331, 0.2882, 0.9552], ["O", 0.6927, 0.6238, 0.946], ["O", 0.6608, 0.2242, 0.9042], ["O", 0.7485, 0.9019, 0.3508], ["O", 0.364, 0.0033, 0.7086], ["O", 0.2187, 0.9009, 0.0107], ["O", 0.2896, 0.1508, 0.2564], ["Ba", 0.0402, 0.2718, 0.8402], ["O", 0.2341, 0.3068, 0.3504], ["O", 0.6322, 0.652, 0.1238], ["B", 0.7962, 0.4396, 0.3949], ["O", 0.2742, 0.4953, 0.1753], ["O", 0.871, 0.8636, 0.624], ["O", 0.1133, 0.0511, 0.5293], ["O", 0.6987, 0.3611, 0.0286], ["O", 0.9433, 0.6671, 0.9387], ["O", 0.9872, 0.9811, 0.2325], ["Ba", 0.7532, 0.7823, 0.812], ["Ba", 0.5287, 0.2693, 0.4668], ["B", 0.3808, 0.4915, 0.1766], ["B", 0.919, 0.6839, 0.0409], ["O", 0.9806, 0.2829, 0.6582], ["O", 0.4341, 0.4402, 0.0897], ["O", 0.8599, 0.0866, 0.1406], ["Ba", 0.9883, 0.8999, 0.432], ["O", 0.4605, 0.544, 0.7553], ["Ba", 0.1799, 0.301, 0.1526], ["Ba", 0.2215, 0.7094, 0.5836], ["O", 0.3922, 0.7051, 0.6851], ["O", 0.6556, 0.964, 0.7666], ["Ba", 0.465, 0.8654, 0.7957], ["Ba", 0.7942, 0.2951, 0.5897], ["O", 0.336, 0.3012, 0.0033], ["O", 0.8184, 0.6514, 0.0877], ["O", 0.8725, 0.4798, 0.4609], ["Ba", 0.0403, 0.8601, 0.9065], ["B", 0.2879, 0.2118, 0.3474], ["O", 0.0343, 0.7682, 0.615], ["O", 0.8193, 0.0998, 0.5128], ["Ba", 0.2982, 0.9984, 0.5241], ["B", 0.7103, 0.6422, 0.0504], ["O", 0.5782, 0.6875, 0.7174], ["O", 0.5736, 0.0803, 0.4543], ["Ba", 0.6093, 0.4145, 0.7892], ["O", 0.8402, 0.2795, 0.9342], ["B", 0.7505, 0.7943, 0.3753], ["Ba", 0.8604, 0.4942, 0.8889], ["O", 0.2191, 0.2483, 0.7385], ["Ba", 0.1485, 0.2517, 0.5505], ["O", 0.3411, 0.1783, 0.4362], ["O", 0.5854, 0.2372, 0.2561], ["Ba", 0.4797, 0.6197, 0.9609], ["Ba", 0.132, 0.5646, 0.0051], ["O", 0.0222, 0.0507, 0.8469], ["O", 0.8202, 0.4208, 0.2892], ["Ba", 0.9423, 0.5835, 0.2674], ["O", 0.7763, 0.4654, 0.7115], ["Ba", 0.7446, 0.1092, 0.3335], ["O", 0.5915, 0.2805, 0.6537], ["O", 0.3218, 0.7051, 0.3931], ["O", 0.6945, 0.4214, 0.4307], ["O", 0.0748, 0.4741, 0.831], ["O", 0.3937, 0.911, 0.0827], ["Ba", 0.5396, 0.1232, 0.7607], ["B", 0.9636, 0.0718, 0.1748], ["Ba", 0.8882, 0.3015, 0.1384], ["B", 0.4773, 0.6441, 0.7142], ["O", 0.354, 0.7762, 0.9577], ["B", 0.4661, 0.9878, 0.0416], ["Ba", 0.2523, 0.0875, 0.8466], ["O", 0.852, 0.8812, 0.9595], ["O", 0.8431, 0.7392, 0.3585], ["O", 0.9887, 0.7228, 0.1126], ["Ba", 0.6263, 0.4326, 0.2196], ["B", 0.2857, 0.8051, 0.3685], ["O", 0.8764, 0.6824, 0.6754], ["Ba", 0.524, 0.2176, 0.0644], ["O", 0.4436, 0.5293, 0.2558]]}, "structure_after_r2scan": {"lattice_angstrom": [[12.191, 0.361, -0.29], [0.361, 12.701, 0.36], [-0.29, 0.36, 12.509]], "sites_fractional": [["O", 0.0425, 0.1543, 0.1747], ["O", 0.5629, 0.9222, 0.1655], ["Ba", 0.2842, 0.3769, 0.7065], ["O", 0.3667, 0.4605, 0.897], ["Ba", 0.0028, 0.515, 0.6092], ["Ba", 0.7062, 0.6377, 0.5622], ["O", 0.0255, 0.4019, 0.0116], ["Ba", 0.2039, 0.0072, 0.2642], ["O", 0.6321, 0.8202, 0.4205], ["O", 0.2033, 0.492, 0.5314], ["B", 0.3056, 0.8394, 0.0471], ["O", 0.3698, 0.8752, 0.3375], ["Ba", 0.2548, 0.5199, 0.3408], ["Ba", 0.9813, 0.0641, 0.6573], ["O", 0.4644, 0.0039, 0.0074], ["B", 0.9511, 0.7586, 0.6367], ["B", 0.3695, 0.376, 0.9669], ["Ba", 0.8119, 0.077, 0.9057], ["O", 0.2261, 0.8433, 0.4556], ["Ba", 0.6882, 0.9614, 0.5917], ["Ba", 0.5083, 0.7306, 0.275], ["Ba", 0.5161, 0.0198, 0.3479], ["Ba", 0.7947, 0.8981, 0.164], ["B", 0.7115, 0.3034, 0.9339], ["O", 0.6667, 0.6573, 0.9509], ["O", 0.6331, 0.2357, 0.9054], ["O", 0.7586, 0.951, 0.3761], ["O", 0.3655, 0.9862, 0.7618], ["O", 0.2479, 0.9281, 0.0719], ["O", 0.3374, 0.1636, 0.2171], ["Ba", 0.0357, 0.2848, 0.8275], ["O", 0.2696, 0.3138, 0.3126], ["O", 0.6337, 0.6204, 0.1377], ["B", 0.7889, 0.4174, 0.3905], ["O", 0.2575, 0.4897, 0.1228], ["O", 0.9153, 0.8649, 0.6358], ["O", 0.0823, 0.0587, 0.4833], ["O", 0.6919, 0.3801, 0.0072], ["O", 0.9472, 0.6765, 0.9495], ["O", 0.9993, 0.9716, 0.2032], ["Ba", 0.7856, 0.7937, 0.8242], ["Ba", 0.4994, 0.2702, 0.4672], ["B", 0.3657, 0.4645, 0.1427], ["B", 0.918, 0.6822, 0.0521], ["O", 0.9738, 0.3021, 0.635], ["O", 0.4176, 0.3906, 0.0749], ["O", 0.8577, 0.1028, 0.1402], ["Ba", 0.0055, 0.8859, 0.4372], ["O", 0.4987, 0.6213, 0.6175], ["Ba", 0.1878, 0.2936, 0.1126], ["Ba", 0.2667, 0.6722, 0.5962], ["O", 0.4414, 0.6854, 0.7814], ["O", 0.6699, 0.9866, 0.7898], ["Ba", 0.5077, 0.8718, 0.8484], ["Ba", 0.7699, 0.3132, 0.6252], ["O", 0.3328, 0.2791, 0.9496], ["O", 0.8155, 0.6401, 0.0857], ["O", 0.8325, 0.4905, 0.4546], ["Ba", 0.0527, 0.8758, 0.999], ["B", 0.3112, 0.2102, 0.3113], ["O", 0.0467, 0.7287, 0.5874], ["O", 0.7983, 0.124, 0.5607], ["Ba", 0.3016, 0.018, 0.5711], ["B", 0.7004, 0.6403, 0.0555], ["O", 0.5962, 0.7603, 0.696], ["O", 0.5168, 0.0857, 0.5487], ["Ba", 0.5511, 0.4643, 0.7701], ["O", 0.8172, 0.2944, 0.8947], ["B", 0.733, 0.8461, 0.3868], ["Ba", 0.8389, 0.5102, 0.8823], ["O", 0.2182, 0.1945, 0.6845], ["Ba", 0.1243, 0.2506, 0.5001], ["O", 0.3217, 0.1485, 0.4048], ["O", 0.6015, 0.199, 0.2706], ["Ba", 0.4481, 0.6296, 0.9856], ["Ba", 0.1378, 0.561, 0.9472], ["O", 0.0354, 0.0641, 0.8666], ["O", 0.8311, 0.4031, 0.2892], ["Ba", 0.8903, 0.6054, 0.2855], ["O", 0.7382, 0.4922, 0.7123], ["Ba", 0.7928, 0.1569, 0.3616], ["O", 0.4982, 0.3245, 0.6547], ["O", 0.3308, 0.6972, 0.3903], ["O", 0.7, 0.3617, 0.4189], ["O", 0.1085, 0.4673, 0.7815], ["O", 0.4242, 0.8308, 0.0744], ["Ba", 0.5139, 0.1409, 0.7515], ["B", 0.9672, 0.0758, 0.1716], ["Ba", 0.8886, 0.3091, 0.1109], ["B", 0.5122, 0.6915, 0.6967], ["O", 0.2664, 0.7555, 0.9985], ["B", 0.4848, 0.9254, 0.0845], ["Ba", 0.2509, 0.078, 0.8819], ["O", 0.8455, 0.8946, 0.9802], ["O", 0.81, 0.7682, 0.36], ["O", 0.9805, 0.7154, 0.1342], ["Ba", 0.6188, 0.4051, 0.2045], ["B", 0.3086, 0.8052, 0.3942], ["O", 0.8865, 0.6826, 0.6802], ["Ba", 0.5139, 0.1772, 0.0852], ["O", 0.4297, 0.5072, 0.2188]]}, "run_times": ["r²SCAN and HSE06 on the channel's crystal in our DFT code (8 atoms): 8 s on 16 vCPUs (Intel Xeon).", "melt, quench and vibrations of the glass with PET-MAD, 6 runs (101 atoms): 914 to 1,956 s each on 4 vCPUs (AMD EPYC, Intel Xeon).", "r²SCAN relaxation of the glass in our DFT code, 6 runs (101 atoms): 551 to 1,514 s each on 16 vCPUs (Intel Xeon).", "levels of the glass in our DFT code, once with HSE06 and twice with dielectric-dependent PBE0, 6 runs (101 atoms): 337 to 526 s each on 16 vCPUs (Intel Xeon).", "melt and quench of the insulator on the channel with PET-MAD, 10 runs (266 atoms): 547 to 7,737 s each on 16 vCPUs (AMD EPYC, Intel Xeon).", "r²SCAN relaxation of the stack in our DFT code, 10 runs (362 atoms): 236 to 728 s each on 16 vCPUs (Intel Xeon)."]}